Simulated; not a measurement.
{"series": "Guests in place of Ti at 1.3 and 4.0 Å in Al₃Ti(110)", "what_changes": "the guest", "about": "These values are gathered from the members' own records, and the series may have further members that aren't given here. A pair of members is compared in the methods that have both. The methods disagree on it if two put it in opposite orders, each by more than any stated margin, and it's otherwise too close to tell if one is within that margin. Signs are counted likewise. A percentage is null where the mean size is within the margin. Agreement between methods doesn't show that they're right.", "quantities": [{"quantity": "the formation energy at the inner site, in eV", "methods_and_checks": ["Plane-wave PAW DFT in VASP 6.6.1, with its usual datasets at 450 eV. rev-vdW-DF2 made the structures, from the proposals of the learned potential PET-MAD. RPBE, BEEF-vdW and r²SCAN+rVV10 are single points on those, with all lengths scaled to each one's own lattice. The face is an ideal one, in a small cell with no other defect, and energies are electronic unless they say otherwise. The outer site is that element's outermost, and the inner one the deepest that was calculated on the same sublattice, each with its depth under the face's outermost atoms. B, C, N, O, P, S, the halogens, Ga, As, In and Sb are counted from their hydrides less H2, H from H2, Mn from its free atom, and the rest from their solids. Our check against measurements, mostly quoted ones, had only lone atoms in pure metals, with no halogen and only two on a lattice site. It added the interstitials' zero-point energies. For the deepest H's energy against the enthalpy of solution in the bulk, in 14 cases (H), rev-vdW-DF2 was off by a mean 0.11 eV (24% of their mean size), and by 21% in the changes between them, which met our mark. The first figure is 42% in RPBE, 52% in BEEF-vdW and 23% in r²SCAN+rVV10. For the face's state against the deepest, beside the enthalpy of segregation, in 15 cases (C, S, Si and H), rev-vdW-DF2 was off by a mean 0.29 eV (23% of their mean size), and by 56% in the changes between them, which missed our mark. The first figure is 25% in RPBE, 25% in BEEF-vdW and 30% in r²SCAN+rVV10. Those on a lattice site were off by 0.70 eV (50%) and 0.75 eV (79%), against measurements that we had marked beforehand as weak."], "members": [{"member": "B", "note": "At 1.3 Å the guest lies 1.6 Å off the site, beside or over the vacancy, rather than in it. At 4.0 Å the guest lies 1.7 Å off the site, beside or over the vacancy, rather than in it. The state at 1.3 Å isn't the lowest that was found. A structure with one of the film's atoms moved by over 1.5 Å lies 0.52 eV lower, in rev-vdW-DF2 on the structures' mesh, and such structures weren't sought for themselves.", "rev-vdW-DF2": 2.04, "RPBE": 2.33, "BEEF-vdW": 2.4, "r²SCAN+rVV10": 2.51}, {"member": "C", "note": "At 1.3 Å the guest lies 1.9 Å off the site, beside or over the vacancy, rather than in it. At 4.0 Å the guest lies 1.8 Å off the site, beside or over the vacancy, rather than in it. The state at 1.3 Å isn't the lowest that was found. A structure with one of the film's atoms moved by over 1.5 Å lies 0.37 eV lower, in rev-vdW-DF2 on the structures' mesh, and such structures weren't sought for themselves.", "rev-vdW-DF2": 4.12, "RPBE": 4.55, "BEEF-vdW": 4.45, "r²SCAN+rVV10": 4.62}, {"member": "N", "note": "At 1.3 Å the guest lies 1.9 Å off the site, beside or over the vacancy, rather than in it. At 4.0 Å the guest lies 1.8 Å off the site, beside or over the vacancy, rather than in it. The state at 1.3 Å isn't the lowest that was found. A structure with one of the film's atoms moved by over 1.5 Å lies 0.23 eV lower, in rev-vdW-DF2 on the structures' mesh, and such structures weren't sought for themselves.", "rev-vdW-DF2": 2.06, "RPBE": 2.61, "BEEF-vdW": 2.46, "r²SCAN+rVV10": 2.47}, {"member": "O", "note": "At 1.3 Å the guest lies 1.8 Å off the site, beside or over the vacancy, rather than in it. At 4.0 Å the guest lies 1.9 Å off the site, beside or over the vacancy, rather than in it. The state at 1.3 Å isn't the lowest that was found. A structure with the guest over 2.4 Å from the site lies 0.13 eV lower, in rev-vdW-DF2 on the structures' mesh, and such structures weren't sought for themselves.", "rev-vdW-DF2": 1.16, "RPBE": 1.73, "BEEF-vdW": 1.52, "r²SCAN+rVV10": 1.51}, {"member": "F", "note": "At 1.3 Å the guest lies 2.2 Å off the site, beside or over the vacancy, rather than in it. At 4.0 Å the guest lies 1.4 Å off the site, beside or over the vacancy, rather than in it. The state at 1.3 Å isn't the lowest that was found. A structure with the guest over 2.4 Å from the site lies 0.33 eV lower, in rev-vdW-DF2 on the structures' mesh, and such structures weren't sought for themselves.", "rev-vdW-DF2": 1.53, "RPBE": 1.95, "BEEF-vdW": 1.81, "r²SCAN+rVV10": 1.86}, {"member": "Mg", "rev-vdW-DF2": 1.49, "RPBE": 1.48, "BEEF-vdW": 1.55, "r²SCAN+rVV10": 1.66}, {"member": "Al", "rev-vdW-DF2": 1.65, "RPBE": 1.63, "BEEF-vdW": 1.69, "r²SCAN+rVV10": 1.84}, {"member": "Si", "note": "At 1.3 Å the guest lies 1.1 Å off the site, beside or over the vacancy, rather than in it. At 4.0 Å the guest lies 1.6 Å off the site, beside or over the vacancy, rather than in it.", "rev-vdW-DF2": 1.99, "RPBE": 2.01, "BEEF-vdW": 2.16, "r²SCAN+rVV10": 2.36}, {"member": "P", "note": "At 1.3 Å the guest lies 1.7 Å off the site, beside or over the vacancy, rather than in it. At 4.0 Å the guest lies 1.6 Å off the site, beside or over the vacancy, rather than in it.", "rev-vdW-DF2": 1.28, "RPBE": 1.82, "BEEF-vdW": 1.65, "r²SCAN+rVV10": 1.83}, {"member": "S", "note": "At 1.3 Å the guest lies 2.0 Å off the site, beside or over the vacancy, rather than in it. At 4.0 Å the guest lies 1.3 Å off the site, beside or over the vacancy, rather than in it. The state at 1.3 Å isn't the lowest that was found. A structure with the guest over 2.4 Å from the site lies 0.41 eV lower, in rev-vdW-DF2 on the structures' mesh, and such structures weren't sought for themselves.", "rev-vdW-DF2": 1.23, "RPBE": 1.9, "BEEF-vdW": 1.7, "r²SCAN+rVV10": 1.84}, {"member": "Cl", "note": "At 1.3 Å the guest lies 2.4 Å off the site, beside or over the vacancy, rather than in it. At 4.0 Å the guest lies 1.7 Å off the site, beside or over the vacancy, rather than in it. The state at 1.3 Å isn't the lowest that was found. A structure with the guest over 2.4 Å from the site lies 0.59 eV lower, in rev-vdW-DF2 on the structures' mesh, and such structures weren't sought for themselves.", "rev-vdW-DF2": 2.8, "RPBE": 3.49, "BEEF-vdW": 3.32, "r²SCAN+rVV10": 3.49}, {"member": "Sc"}, {"member": "Ni"}, {"member": "Zn", "note": "At 1.3 Å the guest lies 1.1 Å off the site, beside or over the vacancy, rather than in it.", "rev-vdW-DF2": 1.71, "RPBE": 1.67, "BEEF-vdW": 1.76, "r²SCAN+rVV10": 1.95}, {"member": "Ga", "note": "At 1.3 Å the guest lies 1.0 Å off the site, beside or over the vacancy, rather than in it."}, {"member": "Ge", "note": "At 1.3 Å the guest lies 1.4 Å off the site, beside or over the vacancy, rather than in it. At 4.0 Å the guest lies 1.4 Å off the site, beside or over the vacancy, rather than in it.", "rev-vdW-DF2": 1.93, "RPBE": 1.97, "BEEF-vdW": 2.14, "r²SCAN+rVV10": 2.32}, {"member": "As", "note": "At 1.3 Å the guest lies 1.6 Å off the site, beside or over the vacancy, rather than in it. At 4.0 Å the guest lies 1.3 Å off the site, beside or over the vacancy, rather than in it."}, {"member": "Br", "note": "At 4.0 Å the guest lies 1.5 Å off the site, beside or over the vacancy, rather than in it. The state at 4.0 Å has one of the film's atoms 1.2 Å off its site, so its energy includes that rearrangement.", "rev-vdW-DF2": 2.85, "RPBE": 3.57, "BEEF-vdW": 3.42, "r²SCAN+rVV10": 3.6}, {"member": "Zr", "BEEF-vdW": -0.09, "r²SCAN+rVV10": -0.07}, {"member": "Nb", "rev-vdW-DF2": -0.06}, {"member": "Mo", "BEEF-vdW": 0.08}, {"member": "Ru", "RPBE": -0.17, "BEEF-vdW": -0.25, "r²SCAN+rVV10": -0.19}, {"member": "Rh"}, {"member": "Pd", "rev-vdW-DF2": -0.09, "BEEF-vdW": -0.05, "r²SCAN+rVV10": 0.04}, {"member": "Ag", "note": "At 1.3 Å the guest lies 1.2 Å off the site, beside or over the vacancy, rather than in it.", "rev-vdW-DF2": 1.45, "RPBE": 1.46, "BEEF-vdW": 1.6, "r²SCAN+rVV10": 1.73}, {"member": "In", "note": "At 1.3 Å the guest lies 1.4 Å off the site, beside or over the vacancy, rather than in it. The state at 1.3 Å wasn't fully relaxed, and has a force of 0.03 eV/Å.", "rev-vdW-DF2": 0.04}, {"member": "Sn", "note": "At 1.3 Å the guest lies 2.1 Å off the site, beside or over the vacancy, rather than in it. At 4.0 Å the guest lies 0.9 Å off the site, beside or over the vacancy, rather than in it.", "rev-vdW-DF2": 2.23, "RPBE": 2.32, "BEEF-vdW": 2.48, "r²SCAN+rVV10": 2.64}, {"member": "Sb", "note": "At 1.3 Å the guest lies 1.9 Å off the site, beside or over the vacancy, rather than in it. At 4.0 Å the guest lies 1.2 Å off the site, beside or over the vacancy, rather than in it."}, {"member": "I", "note": "At 4.0 Å the guest lies 1.3 Å off the site, beside or over the vacancy, rather than in it. The state at 4.0 Å has one of the film's atoms 1.2 Å off its site, so its energy includes that rearrangement.", "rev-vdW-DF2": 3.18, "RPBE": 3.93, "BEEF-vdW": 3.77, "r²SCAN+rVV10": 3.98}, {"member": "Hf", "note": "The state at 4.0 Å may be a magnet, as its test with spin gave no usable energy."}, {"member": "Ta"}, {"member": "W"}, {"member": "Ir"}, {"member": "Pt", "r²SCAN+rVV10": -0.3}]}, {"quantity": "the energy at the outer site over that at the inner, in eV", "methods_and_checks": ["Plane-wave PAW DFT in VASP 6.6.1, with its usual datasets at 450 eV. rev-vdW-DF2 made the structures, from the proposals of the learned potential PET-MAD. RPBE, BEEF-vdW and r²SCAN+rVV10 are single points on those, with all lengths scaled to each one's own lattice. The face is an ideal one, in a small cell with no other defect, and energies are electronic unless they say otherwise. The outer site is that element's outermost, and the inner one the deepest that was calculated on the same sublattice, each with its depth under the face's outermost atoms. B, C, N, O, P, S, the halogens, Ga, As, In and Sb are counted from their hydrides less H2, H from H2, Mn from its free atom, and the rest from their solids. Our check against measurements, mostly quoted ones, had only lone atoms in pure metals, with no halogen and only two on a lattice site. It added the interstitials' zero-point energies. For the deepest H's energy against the enthalpy of solution in the bulk, in 14 cases (H), rev-vdW-DF2 was off by a mean 0.11 eV (24% of their mean size), and by 21% in the changes between them, which met our mark. The first figure is 42% in RPBE, 52% in BEEF-vdW and 23% in r²SCAN+rVV10. For the face's state against the deepest, beside the enthalpy of segregation, in 15 cases (C, S, Si and H), rev-vdW-DF2 was off by a mean 0.29 eV (23% of their mean size), and by 56% in the changes between them, which missed our mark. The first figure is 25% in RPBE, 25% in BEEF-vdW and 30% in r²SCAN+rVV10. Those on a lattice site were off by 0.70 eV (50%) and 0.75 eV (79%), against measurements that we had marked beforehand as weak."], "members": [{"member": "B", "note": "At 1.3 Å the guest lies 1.6 Å off the site, beside or over the vacancy, rather than in it. At 4.0 Å the guest lies 1.7 Å off the site, beside or over the vacancy, rather than in it. The state at 1.3 Å isn't the lowest that was found. A structure with one of the film's atoms moved by over 1.5 Å lies 0.52 eV lower, in rev-vdW-DF2 on the structures' mesh, and such structures weren't sought for themselves.", "rev-vdW-DF2": 0.02, "BEEF-vdW": 0.02, "r²SCAN+rVV10": 0.08}, {"member": "C", "note": "At 1.3 Å the guest lies 1.9 Å off the site, beside or over the vacancy, rather than in it. At 4.0 Å the guest lies 1.8 Å off the site, beside or over the vacancy, rather than in it. The state at 1.3 Å isn't the lowest that was found. A structure with one of the film's atoms moved by over 1.5 Å lies 0.37 eV lower, in rev-vdW-DF2 on the structures' mesh, and such structures weren't sought for themselves.", "rev-vdW-DF2": -0.04, "RPBE": 0.08, "BEEF-vdW": -0.04, "r²SCAN+rVV10": 0.05}, {"member": "N", "note": "At 1.3 Å the guest lies 1.9 Å off the site, beside or over the vacancy, rather than in it. At 4.0 Å the guest lies 1.8 Å off the site, beside or over the vacancy, rather than in it. The state at 1.3 Å isn't the lowest that was found. A structure with one of the film's atoms moved by over 1.5 Å lies 0.23 eV lower, in rev-vdW-DF2 on the structures' mesh, and such structures weren't sought for themselves.", "rev-vdW-DF2": 0.01, "BEEF-vdW": 0.0}, {"member": "O", "note": "At 1.3 Å the guest lies 1.8 Å off the site, beside or over the vacancy, rather than in it. At 4.0 Å the guest lies 1.9 Å off the site, beside or over the vacancy, rather than in it. The state at 1.3 Å isn't the lowest that was found. A structure with the guest over 2.4 Å from the site lies 0.13 eV lower, in rev-vdW-DF2 on the structures' mesh, and such structures weren't sought for themselves."}, {"member": "F", "note": "At 1.3 Å the guest lies 2.2 Å off the site, beside or over the vacancy, rather than in it. At 4.0 Å the guest lies 1.4 Å off the site, beside or over the vacancy, rather than in it. The state at 1.3 Å isn't the lowest that was found. A structure with the guest over 2.4 Å from the site lies 0.33 eV lower, in rev-vdW-DF2 on the structures' mesh, and such structures weren't sought for themselves.", "RPBE": -0.66, "BEEF-vdW": -0.79}, {"member": "Mg", "rev-vdW-DF2": -0.04, "RPBE": 0.04, "BEEF-vdW": -0.01, "r²SCAN+rVV10": 0.04}, {"member": "Al", "rev-vdW-DF2": -0.03, "RPBE": 0.03, "BEEF-vdW": -0.01, "r²SCAN+rVV10": 0.02}, {"member": "Si", "note": "At 1.3 Å the guest lies 1.1 Å off the site, beside or over the vacancy, rather than in it. At 4.0 Å the guest lies 1.6 Å off the site, beside or over the vacancy, rather than in it."}, {"member": "P", "note": "At 1.3 Å the guest lies 1.7 Å off the site, beside or over the vacancy, rather than in it. At 4.0 Å the guest lies 1.6 Å off the site, beside or over the vacancy, rather than in it.", "rev-vdW-DF2": 0.2, "r²SCAN+rVV10": 0.17}, {"member": "S", "note": "At 1.3 Å the guest lies 2.0 Å off the site, beside or over the vacancy, rather than in it. At 4.0 Å the guest lies 1.3 Å off the site, beside or over the vacancy, rather than in it. The state at 1.3 Å isn't the lowest that was found. A structure with the guest over 2.4 Å from the site lies 0.41 eV lower, in rev-vdW-DF2 on the structures' mesh, and such structures weren't sought for themselves.", "rev-vdW-DF2": -0.37, "RPBE": -0.46, "BEEF-vdW": -0.52, "r²SCAN+rVV10": -0.47}, {"member": "Cl", "note": "At 1.3 Å the guest lies 2.4 Å off the site, beside or over the vacancy, rather than in it. At 4.0 Å the guest lies 1.7 Å off the site, beside or over the vacancy, rather than in it. The state at 1.3 Å isn't the lowest that was found. A structure with the guest over 2.4 Å from the site lies 0.59 eV lower, in rev-vdW-DF2 on the structures' mesh, and such structures weren't sought for themselves.", "rev-vdW-DF2": -1.43, "RPBE": -1.54, "BEEF-vdW": -1.62, "r²SCAN+rVV10": -1.57}, {"member": "Sc", "rev-vdW-DF2": -0.02, "RPBE": -0.01, "BEEF-vdW": -0.02, "r²SCAN+rVV10": -0.01}, {"member": "Ni", "rev-vdW-DF2": 0.24, "BEEF-vdW": 0.24}, {"member": "Zn", "note": "At 1.3 Å the guest lies 1.1 Å off the site, beside or over the vacancy, rather than in it.", "RPBE": -0.09, "r²SCAN+rVV10": -0.05}, {"member": "Ga", "note": "At 1.3 Å the guest lies 1.0 Å off the site, beside or over the vacancy, rather than in it.", "RPBE": -0.09, "r²SCAN+rVV10": -0.1}, {"member": "Ge", "note": "At 1.3 Å the guest lies 1.4 Å off the site, beside or over the vacancy, rather than in it. At 4.0 Å the guest lies 1.4 Å off the site, beside or over the vacancy, rather than in it.", "rev-vdW-DF2": -0.04, "RPBE": -0.02, "r²SCAN+rVV10": 0.0}, {"member": "As", "note": "At 1.3 Å the guest lies 1.6 Å off the site, beside or over the vacancy, rather than in it. At 4.0 Å the guest lies 1.3 Å off the site, beside or over the vacancy, rather than in it.", "rev-vdW-DF2": -0.07, "r²SCAN+rVV10": -0.1}, {"member": "Zr", "rev-vdW-DF2": -0.03, "RPBE": -0.04, "BEEF-vdW": -0.03, "r²SCAN+rVV10": -0.04}, {"member": "Nb", "rev-vdW-DF2": -0.02, "RPBE": -0.04, "BEEF-vdW": -0.02, "r²SCAN+rVV10": -0.03}, {"member": "Mo", "rev-vdW-DF2": -0.04, "RPBE": -0.06, "BEEF-vdW": -0.04, "r²SCAN+rVV10": -0.05}, {"member": "Ru", "rev-vdW-DF2": -0.01, "RPBE": 0.01, "BEEF-vdW": -0.01, "r²SCAN+rVV10": -0.02}, {"member": "Rh", "rev-vdW-DF2": 0.1, "BEEF-vdW": 0.1}, {"member": "Pd", "rev-vdW-DF2": 0.2, "RPBE": 0.24, "BEEF-vdW": 0.19, "r²SCAN+rVV10": 0.24}, {"member": "Ag", "note": "At 1.3 Å the guest lies 1.2 Å off the site, beside or over the vacancy, rather than in it.", "rev-vdW-DF2": -0.01, "RPBE": -0.05, "BEEF-vdW": -0.04, "r²SCAN+rVV10": 0.06}, {"member": "In", "note": "At 1.3 Å the guest lies 1.4 Å off the site, beside or over the vacancy, rather than in it. The state at 1.3 Å wasn't fully relaxed, and has a force of 0.03 eV/Å.", "RPBE": -0.47, "r²SCAN+rVV10": -0.47}, {"member": "Sn", "note": "At 1.3 Å the guest lies 2.1 Å off the site, beside or over the vacancy, rather than in it. At 4.0 Å the guest lies 0.9 Å off the site, beside or over the vacancy, rather than in it.", "rev-vdW-DF2": -0.63, "RPBE": -0.65, "BEEF-vdW": -0.73}, {"member": "Sb", "note": "At 1.3 Å the guest lies 1.9 Å off the site, beside or over the vacancy, rather than in it. At 4.0 Å the guest lies 1.2 Å off the site, beside or over the vacancy, rather than in it.", "RPBE": -0.7, "BEEF-vdW": -0.76, "r²SCAN+rVV10": -0.77}, {"member": "Hf", "note": "The state at 4.0 Å may be a magnet, as its test with spin gave no usable energy.", "rev-vdW-DF2": -0.01, "RPBE": -0.02, "BEEF-vdW": -0.01, "r²SCAN+rVV10": -0.02}, {"member": "Ta", "rev-vdW-DF2": -0.04, "RPBE": -0.06, "BEEF-vdW": -0.04, "r²SCAN+rVV10": -0.05}, {"member": "W", "rev-vdW-DF2": -0.06, "RPBE": -0.09, "BEEF-vdW": -0.07, "r²SCAN+rVV10": -0.08}, {"member": "Ir", "rev-vdW-DF2": 0.02, "RPBE": 0.04, "BEEF-vdW": 0.0, "r²SCAN+rVV10": 0.01}, {"member": "Pt"}]}]}